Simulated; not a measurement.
{"formula": "Zr2Co3Zn", "space_group": "R-3m", "property": "relaxed structure and formation energy", "method": {"name": "r²SCAN", "program": "dft", "known_error": "On magnetic metals in our tests, it missed measured formation enthalpies by 0.08 eV per atom and volumes by 2% on average. Its competing phases and elements may have used any of our builds. Put on one zero, their energies agreed within 0.13 meV per atom in nine of ten, but about one magnetic run in fifty ended in another state."}, "notes": ["A learned potential took the relaxation's first steps, and DFT finished it. No distortion of lower symmetry was looked for, except any that an order of spins or orbitals brings, so the crystal may be unstable against one.", "The hull is built from a list of measured and predicted phases of these elements, in the same method. Most of those were relaxed by a learned potential and then loosely by DFT, which in a few left the potential's cell as it was.", "In our tests the cohesive energies of 22 transition metals missed by 0.4 eV per atom on average, and a compound carries its elements' errors in proportion.", "The states at the Fermi level are averaged over about 0.1 eV.", "The formation energy is relative to ω-Zr (lower in r²SCAN than its usual form), ferromagnetic fcc Co (lower in r²SCAN than its usual form) and hcp Zn.", "Our list of phases has no other structure of this formula, so none was compared.", "r²SCAN puts the magnetic metals Cr, Fe and Co too low in energy beside many of their compounds, so one that has been made can seem unstable, most of all where that element is among its competing phases. In our tests, the formation energies of CoSb, Co₂P, Zr₂Co, HfCo₂, FeGe, FeSi and Cr₃Si lay about 0.1 to 0.2 eV per atom above measured ones, but those of Pt's alloys with Cr or Fe (CrPt₃, FePt, FePt₃ and Fe₃Pt) lay about as far below.", "r²SCAN can give a metal moments that are too large, or that the real one lacks, and can choose the wrong order."], "values": {"formation_energy_eV_per_atom": -0.218, "energy_above_hull_meV_per_atom": 62, "cohesive_energy_eV_per_atom": 4.72, "band_gap_eV": 0.0, "states_at_fermi_level_per_eV_per_atom": 1.0, "unenhanced_sommerfeld_coefficient_mJ_per_K2_per_mol_of_atoms": 2.35, "density_g_per_cm3": 7.98, "volume_Å3_per_atom": 14.73, "magnetic_order": "ferromagnetic", "kind_of_order_is_decided_in_this_method": true, "net_moment_μB_per_formula_unit": 3.76, "dimensions_of_bonding": 3, "is_polar": false, "nearest_neighbours_Å": {"Co–Co": 2.46, "Co–Zn": 2.54, "Zr–Co": 2.87}, "neighbours": {"Zr": "9 Co (6 at 2.87 and 3 at 3.09 Å), 3 Zn at 2.91 Å and 4 Zr (1 at 2.96 and 3 at 3.11 Å)", "Co": "4 Co at 2.46 Å, 2 Zn at 2.54 Å and 6 Zr (4 at 2.87 and 2 at 3.09 Å) [icosahedron]", "Zn": "6 Co at 2.54 Å and 6 Zr at 2.91 Å [icosahedron]"}, "lowest_mixture_of_other_formulas": [{"formula": "Zr6Co23", "space_group": "Fm-3m", "share_of_atoms": 0.426, "formation_energy_eV_per_atom": -0.195, "structure_is_from": "the Materials Project"}, {"formula": "ZrCo", "space_group": "Pm-3m", "share_of_atoms": 0.324, "formation_energy_eV_per_atom": -0.318, "structure_is_from": "the Materials Project"}, {"formula": "ZrZn2", "space_group": "Fd-3m", "share_of_atoms": 0.25, "formation_energy_eV_per_atom": -0.374, "structure_is_from": "the Materials Project"}], "energy_above_that_mixture_meV_per_atom": 62}, "structure": {"cell": {"a": 4.916, "c": 12.667}, "sites": [["Zr", "6c", 0, 0, 0.3832], ["Co", "9d", 0.5, 0, 0.5], ["Zn", "3a", 0, 0, 0]], "relaxed_in": "r²SCAN", "before_relaxation": {"source": "a calculated one from the Alexandria database", "space_group": "R-3m", "cell": {"a": 5.045, "c": 11.763}, "sites": [["Zr", "6c", 0, 0, 0.3751], ["Co", "9d", 0.5, 0, 0.5], ["Zn", "3a", 0, 0, 0]]}}, "run_times": {"relaxation_and_ground_state": ["The learned potential PET-OMat, first guess at the structure, which DFT may not use (6 atoms): 11 s on 4 vCPUs (AMD EPYC).", "r²SCAN single point, 2 runs (6 atoms, spin-polarised): 48 s (8×8×8 k-mesh, light settings) and 65 s (5×5×5 k-mesh) on 4 vCPUs (Intel Xeon).", "r²SCAN relaxation, 3 runs (spin-polarised): from 11 s (6 atoms, 432 k-points, 4 steps) to 61 s (12 atoms, 256 k-points, 9 steps) on 16 vCPUs (AMD EPYC), summing to 86 s.", "r²SCAN single point, 7 runs: from 7 s (6 atoms, 8×8×8 k-mesh, light settings) to 34 s (6 atoms, 8×8×8 k-mesh, spin-polarised, light settings) on 4 vCPUs, summing to 2.4 min.", "r²SCAN single point, 9 runs (12 atoms, spin-polarised): from 11 s (256 k-points, light settings) to 37 s (500 k-points) on 16 vCPUs, summing to 2.5 min.", "r²SCAN single point with band energies (6 atoms, 1,024 k-points, bands at 278 k-points, spin-polarised): 16 s on 16 vCPUs (AMD EPYC).", "Together these used 86 vCPU-minutes."]}}